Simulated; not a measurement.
{"formula": "ZnGa2Cl6", "space_group": "C2/c", "property": "band gap", "method": {"name": "HSE06, without phonons or spin–orbit coupling, but for the values that name the coupling", "program": "dft"}, "notes": ["Coordinates of k are in the reciprocal axes of the conventional cell."], "caution": "The crystal's structure or ground state is in some doubt; see the notes after the results.", "values": {"band_gap_eV": 4.63, "gap_type": "direct", "valence_top_at": "zone-boundary point k = (1, 0, 0)", "conduction_bottom_at": "zone-boundary point k = (1, 0, 0)", "least_direct_gap_eV": 4.63, "band_gap_with_spin_orbit_eV": 4.63}, "structure": {"cell": {"a": 13.966, "b": 11.16, "c": 6.182, "beta": 103.27}, "sites": [["Zn", "4e", 0, 0.0096, 0.25], ["Ga", "8f", 0.0876, 0.4169, 0.2662], ["Cl", "8f", 0.0944, 0.0984, 0.5603], ["Cl", "8f", 0.1674, 0.4247, 0.6368], ["Cl", "8f", 0.1441, 0.2657, 0.1201]], "relaxed_in": "r²SCAN+rVV10", "starting_structure": "a calculated one from the Alexandria database"}, "ground_state": {"method": "r²SCAN+rVV10", "program": "dft", "energy_above_hull_meV_per_atom": 36, "band_gap_eV": 3.92, "magnetic_order": "none"}, "notes_on_the_results": {"notes": ["Spin–orbit coupling doesn't change the gap in r²SCAN on this structure, and so is taken not to change HSE06's.", "The remaining notes are on the crystal's structure and ground state.", "The crystal's relaxation moved far from the starting structure."], "on_the_method": {"known_error": "In our tests on ten ionic halides to which it gave 4 to 6 eV, HSE06 was 1.1 to 2.6 eV narrower than the measured band gap."}}, "run_times": {"this_property": ["HSE06 single point with band energies (18 atoms, 12 k-points, bands at 3 k-points): 32 s on 16 vCPUs (Intel Xeon).", "r²SCAN single point (18 atoms, 24 k-points): 20 s on 4 vCPUs (Intel Xeon).", "r²SCAN single point (18 atoms, 90 k-points): 19 s on 16 vCPUs (Intel Xeon).", "r²SCAN single point with band energies, 2 runs (18 atoms, 24 k-points): 9 s (bands at 25 k-points) and 20 s (bands at 77 k-points) on 16 vCPUs (Intel Xeon).", "r²SCAN single point with band energies (18 atoms, 24 k-points, bands at 9 k-points): 27 s on 4 vCPUs (Intel Xeon).", "r²SCAN+SOC single point with band energies (18 atoms, 24 k-points, with a search for the band edges over many further k-points): 26 s on 16 vCPUs (Intel Xeon).", "Together these used 31 vCPU-minutes.", "Of these, the runs added for a study of the band edges with spin–orbit coupling (methods run: r²SCAN, r²SCAN+SOC) used 23 vCPU-minutes.", "A calculation may also rest on runs that weren't added for it."]}}